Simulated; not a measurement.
{"formula": "Na6SnO5", "space_group": "I4mm", "property": "electric field gradients and quadrupole couplings", "method": {"name": "r²SCAN", "program": "dft", "known_error": "In our tests on 74 crystals, 83 quadrupole couplings of various elements lay typically 10% from the measured ones, and within 25% four times in five, though small ones can be far off."}, "notes": ["The gradients are for atoms at rest. Vzz is the tensor's principal value of largest size. A coupling is the size of eQVzz/h, for the isotope's tabulated quadrupole moment Q (Stone, IAEA, INDC(NDS)-0833, 2021). A site's number counts its element's sites in the structure's order.", "Spin–orbit coupling is left out, which can move the gradients at and beside Sn. In our tests it moved some heavy elements' by next to nothing, and Bi's in Bi₂Se₃ by over half.", "The remaining notes are on the crystal's structure and ground state.", "The gap of an oxide of Zn, Cd, In or tetravalent Sn in r²SCAN is often half the real one."], "structure": {"cell": {"a": 7.58, "c": 5.452}, "sites": [["Na", "4b", 0, 0.5, 0], ["Na", "8c", 0.1988, 0.1988, 0.1088], ["Sn", "2a", 0, 0, 0.6665], ["O", "2a", 0, 0, 0.2992], ["O", "8d", 0.2648, 0, 0.7621]], "relaxed_in": "r²SCAN", "starting_structure": "a calculated one, made by putting other elements into a structure from the Materials Project or the Crystallography Open Database and relaxing it with the learned potential PET-OMat"}, "values": {"sites": {"Na1": {"Vzz_1e21_V_per_m2": 0.149, "asymmetry": 0.49, "Vzz_axis": "along c", "isotope": "23Na", "quadrupole_coupling_size_MHz": 0.375, "highest_NQR_line_MHz": 0.195}, "Na2": {"Vzz_1e21_V_per_m2": -1.44, "asymmetry": 0.23, "Vzz_axis": "at 52° to its shortest bond (to O)", "isotope": "23Na", "quadrupole_coupling_size_MHz": 3.62, "highest_NQR_line_MHz": 1.83}, "Sn": {"Vzz_1e21_V_per_m2": 4.64, "asymmetry": 0.0}, "O1": {"Vzz_1e21_V_per_m2": 6.81, "asymmetry": 0.0, "isotope": "17O", "quadrupole_coupling_size_MHz": 4.22, "highest_NQR_line_MHz": 1.26}, "O2": {"Vzz_1e21_V_per_m2": 6.19, "asymmetry": 0.3, "isotope": "17O", "quadrupole_coupling_size_MHz": 3.83, "highest_NQR_line_MHz": 1.13}}}, "ground_state": {"method": "r²SCAN", "program": "dft", "energy_above_hull_meV_per_atom": 10, "magnetic_order": "none"}, "run_times": {"this_property": ["r²SCAN single point with electric field gradients (12 atoms, 256 k-points): 21 s on 4 vCPUs (Intel Xeon)."]}}